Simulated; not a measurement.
{"formula": "Na2ZnGeSe4", "space_group": "I-4", "property": "Bader charges", "method": {"name": "r²SCAN+rVV10, with Bader's analysis of the density", "program": "our DFT code", "known_error": "In our tests on over 100 crystals, our DFT code's and VASP's mean charges of an element differed by 0.01 e in the median, and by about 0.3 e at most, in perchlorates, where our DFT code's match a calculation with all the electrons."}, "notes": ["A Bader charge is not an oxidation state: in a salt it's usually smaller, and in an alloy it also counts how the atoms share the space.", "Our own script averages the atoms' charges, and gives any maximum of the density on a bond between two like atoms of a non-metal or metalloid to those atoms.", "The remaining notes are on the crystal's structure and ground state.", "The gap in r²SCAN+rVV10 is typically 20 to 30% too narrow, by our tests."], "values": {"mean_charges_e": {"Na": 0.86, "Zn": 0.82, "Ge": 1.07, "Se": -0.9}, "mean_basin_volumes_Å3": {"Na": 10.7, "Zn": 14.7, "Ge": 15.5, "Se": 38.4}}, "structure": {"cell": {"a": 6.712, "c": 9.108}, "sites": [["Na", "2a", 0, 0, 0], ["Na", "2c", 0, 0.5, 0.25], ["Zn", "2b", 0, 0, 0.5], ["Ge", "2d", 0, 0.5, 0.75], ["Se", "8g", 0.1896, 0.2647, 0.6177]], "relaxed_in": "r²SCAN+rVV10", "starting_structure": "a calculated one, made by putting other elements into a structure from the Materials Project or the Crystallography Open Database and relaxing it with the learned potential PET-OMat"}, "ground_state": {"method": "r²SCAN+rVV10", "program": "our DFT code", "energy_above_hull_meV_per_atom": 20, "magnetic_order": "none"}, "run_times": {"this_property": ["Our DFT code, r²SCAN+rVV10 single point with Bader charges (8 atoms, 192 k-points): 54 s on 4 vCPUs (Intel Xeon)."]}}